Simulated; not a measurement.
{"formula": "Na2Al2As3", "space_group": "P2_1/c", "property": "relaxed structure and formation energy", "method": {"name": "r²SCAN", "program": "dft", "known_error": "On compounds other than oxides and halides in our tests, it missed measured formation enthalpies by 0.06 eV per atom and volumes by 1.6% on average. Its competing phases and elements may have used any of our builds. Put on one zero, their energies agreed within 0.13 meV per atom in nine of ten, but about one magnetic run in fifty ended in another state."}, "notes": ["A learned potential took the relaxation's first steps, and DFT finished it. No distortion of lower symmetry was looked for, except any that an order of spins or orbitals brings, so the crystal may be unstable against one.", "The hull is built from a list of measured and predicted phases of these elements, in the same method. Most of those were relaxed by a learned potential and then loosely by DFT, which in a few left the potential's cell as it was.", "A label such as Na1 counts that element's sites, in the structure's order.", "The formation energy is relative to bcc Na, fcc Al and black As (not its usual form).", "Our list of phases has no other structure of this formula, so none was compared.", "The gap in r²SCAN is typically 20 to 30% too narrow, by our tests."], "values": {"formation_energy_eV_per_atom": -0.635, "energy_above_hull_meV_per_atom": 0, "cohesive_energy_eV_per_atom": 3.2, "band_gap_eV": 1.51, "gap_is_direct": false, "least_direct_gap_eV": 1.54, "density_g_per_cm3": 3.39, "volume_Å3_per_atom": 22.73, "magnetic_order": "none", "dimensions_of_bonding": 3, "is_polar": false, "nearest_neighbours_Å": {"Al–As": 2.44, "As–As": 2.51, "Na–As": 2.84}, "neighbours": {"Na1": "5 As at 2.84 to 3.28 Å and 1 Al at 3.17 Å [1 more As at 3.79 Å]", "Na2": "6 As (5 at 3.01 to 3.18 and 1 at 3.65 Å), 3 Al (1 at 3.38, 1 at 3.66 and 1 at 3.68 Å) and 1 Na at 3.58 Å", "Na3": "6 As at 2.97 to 3.31 Å", "Na4": "6 As (5 at 3.03 to 3.28 and 1 at 3.75 Å), 2 Al at 3.15 and 3.30 Å and 3 Na (1 at 3.66, 1 at 3.69 and 1 at 3.76 Å) [1 more As at 3.96 Å]", "Al1": "4 As (2 at 2.48, 1 at 2.51 and 1 at 2.52 Å), 1 Al at 3.07 Å and 1 Na at 3.17 Å [AlAs₄ tetrahedron, angles 99 to 121°]", "Al2 and Al3": "4 As at 2.44 to 2.58 Å [AlAs₄ tetrahedron, angles 98 to 116°]", "Al4": "4 As at 2.46 to 2.49 Å, 1 Al at 3.06 Å and 1 Na at 3.15 Å [AlAs₄ tetrahedron, angles 100 to 120°]", "As1": "3 Al (1 at 2.47 and 2 at 2.48 Å) and 3 Na (1 at 3.02, 1 at 3.18 and 1 at 3.28 Å)", "As2 and As5": "3 Al at 2.44 to 2.58 Å and 4 Na at 3.01 to 3.28 Å", "As3": "1 As at 2.51 Å, 2 Al at 2.52 Å and 4 Na at 3.02 to 3.21 Å", "As4": "2 Al at 2.47 and 2.48 Å, 1 As at 2.51 Å and 4 Na at 2.84 to 3.65 Å", "As6": "3 Al (2 at 2.46 and 1 at 2.47 Å) and 4 Na (3 at 3.03 to 3.31 and 1 at 3.75 Å)"}, "shortest_distances_of_other_pairs_Å": {"Na–Na": 3.31}, "lowest_mixture_of_other_formulas": [{"formula": "Na3Al2As3", "space_group": "Cmcm", "share_of_atoms": 0.571, "formation_energy_eV_per_atom": -0.654, "structure_is_by_analogy": true}, {"formula": "AlAs", "space_group": "F-43m", "share_of_atoms": 0.286, "formation_energy_eV_per_atom": -0.626, "structure_is_from": "the Materials Project"}, {"formula": "NaAs", "space_group": "P2_1/c", "share_of_atoms": 0.143, "formation_energy_eV_per_atom": -0.516, "structure_is_from": "the Materials Project"}], "energy_above_that_mixture_meV_per_atom": -9}, "measured": ["Measured at an unlisted temperature: a = 13.114 Å, b = 6.710 Å, c = 14.448 Å and β = 90.00° (Zeitschrift für Kristallographie 197, 283, 1991; COD 8104417). The relaxed volume is 0.1% larger. In the measured cell, the relaxed fractional coordinates put every atom within 0.07 Å of its measured place.", "Measured: volume 22.70 Å³/atom (diffraction)."], "structure": {"cell": {"a": 13.119, "b": 6.731, "c": 14.413, "beta": 89.67}, "sites": [["Na", "4e", 0.067, 0.103, 0.0842], ["Na", "4e", 0.1498, 0.5901, 0.0193], ["Na", "4e", 0.3611, 0.0565, 0.0094], ["Na", "4e", 0.4131, 0.5486, 0.1068], ["Al", "4e", 0.0888, 0.7367, 0.2593], ["Al", "4e", 0.1842, 0.2139, 0.3348], ["Al", "4e", 0.3103, 0.7371, 0.3275], ["Al", "4e", 0.4066, 0.2039, 0.27], ["As", "4e", 0.021, 0.0316, 0.3423], ["As", "4e", 0.1603, 0.5502, 0.3951], ["As", "4e", 0.2463, 0.6618, 0.6701], ["As", "4e", 0.2505, 0.2102, 0.1744], ["As", "4e", 0.3378, 0.0462, 0.4132], ["As", "4e", 0.4652, 0.5309, 0.3257]], "relaxed_in": "r²SCAN", "before_relaxation": {"source": "a measured one from the Crystallography Open Database", "space_group": "P2_1/c", "cell": {"a": 13.114, "b": 6.71, "c": 14.448, "beta": 90}, "sites": [["Na", "4e", 0.0663, 0.1056, 0.0824], ["Na", "4e", 0.1519, 0.5877, 0.021], ["Na", "4e", 0.3627, 0.0534, 0.0096], ["Na", "4e", 0.4151, 0.5549, 0.1043], ["Al", "4e", 0.0891, 0.7384, 0.2601], ["Al", "4e", 0.1836, 0.2129, 0.334], ["Al", "4e", 0.3119, 0.7377, 0.3272], ["Al", "4e", 0.4068, 0.2044, 0.2694], ["As", "4e", 0.0205, 0.0345, 0.3424], ["As", "4e", 0.1611, 0.5538, 0.3948], ["As", "4e", 0.2465, 0.6594, 0.6713], ["As", "4e", 0.2496, 0.2141, 0.1744], ["As", "4e", 0.338, 0.0495, 0.4125], ["As", "4e", 0.4665, 0.5318, 0.3263]]}}, "notes_on_the_results": {"notes": ["Its formula gives only the ratio of its atoms. Judged by their distances, some form As2 groups.", "Through its 5 to 6 As, each Na shares faces with 1 Na and 0 to 1 Al, edges with 4 to 6 Na and 1 to 4 Al, and corners with 1 to 7 Na (Na–As–Na 112 to 148°) and 8 to 11 Al. Through its 4 As, each Al shares a face with 0 to 1 Na, edges with 2 to 3 Na and 1 Al, and corners with 7 to 11 Na and 5 Al (Al–As–Al 90 to 117°).", "The relaxed crystal is itself among the listed phases, one from the Materials Project, and the Materials Project or the COD lists a sample in its space group.", "No moments survive from a start with parallel spins.", "The band gap is indirect, from a point near k = (0.02, 0.4, −0.01) to the zone-boundary point k = (0, 0.5, 0). At their nearest, the two edges' k-points lie 0.09 Å⁻¹ apart. The least direct gap lies at a point near k = (0.01, 0.47, 0.01). Here k is in the reciprocal axes of the conventional cell."]}, "run_times": {"relaxation_and_ground_state": ["The learned potential PET-MAD, first guess at the structure, which DFT may not use (56 atoms): 9 s on 4 vCPUs (AMD EPYC).", "r²SCAN single point, 2 runs (56 atoms): 27 s (36 k-points) and 40 s (8 k-points, spin-polarised) on 16 vCPUs (Intel Xeon).", "r²SCAN relaxation (56 atoms, 8 k-points, 6 steps): 42 s on 16 vCPUs (Intel Xeon).", "r²SCAN single point with band energies, 4 runs (56 atoms, 8 k-points): from 31 s (bands at 15 k-points) to 64 s (bands at 39 k-points) on 16 vCPUs (Intel Xeon), summing to 3.1 min.", "Together these used 79 vCPU-minutes."]}}